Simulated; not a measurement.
{"formula": "Lu2SiO5", "space_group": "C2/c", "property": "Bader charges", "method": {"name": "r²SCAN, with Bader's analysis of the density", "program": "our DFT code", "known_error": "In our tests on over 100 crystals, our DFT code's and VASP's mean charges of an element differed by 0.01 e in the median, and by about 0.3 e at most, in perchlorates, where our DFT code's match a calculation with all the electrons."}, "notes": ["Sites are numbered by element in the order of the structure's list, and are given only where an element's atoms differ by 0.05 e or more.", "A Bader charge is not an oxidation state: in a salt it's usually smaller, and in an alloy it also counts how the atoms share the space.", "Our own script averages the atoms' charges, and gives any maximum of the density on a bond between two like atoms of a non-metal or metalloid to those atoms.", "The remaining notes are on the crystal's structure and ground state.", "The gap in r²SCAN is typically 20 to 30% too narrow, by our tests."], "structure": {"cell": {"a": 14.257, "b": 6.641, "c": 10.224, "beta": 122.17}, "sites": [["Lu", "8f", 0.0371, 0.2438, 0.4674], ["Lu", "8f", 0.1408, 0.1225, 0.8371], ["Si", "8f", 0.1823, 0.4077, 0.3067], ["O", "8f", 0.0178, 0.0969, 0.8977], ["O", "8f", 0.0888, 0.4919, 0.1368], ["O", "8f", 0.1203, 0.2108, 0.3249], ["O", "8f", 0.2018, 0.15, 0.6769], ["O", "8f", 0.202, 0.4282, 0.9367]], "relaxed_in": "r²SCAN", "starting_structure": "a measured one from the Crystallography Open Database"}, "values": {"mean_charges_e": {"Lu": 2.25, "Si": 3.31, "O": -1.56}, "charges_of_unlike_sites_e": {"O1": -1.42, "O2": -1.59, "O3": -1.6, "O4": -1.6, "O5": -1.6}, "mean_basin_volumes_Å3": {"Lu": 12.1, "Si": 2.8, "O": 15.1}}, "ground_state": {"method": "r²SCAN", "program": "our DFT code", "energy_above_hull_meV_per_atom": 0, "magnetic_order": "none"}, "notes_on_the_results": {"notes": ["The remaining notes are on the crystal's structure and ground state.", "An estimate puts this formula's other structure higher. It rests on a stored DFT result in our DFT code's r²SCAN."]}, "run_times": {"this_property": ["Our DFT code, r²SCAN single point with Bader charges (32 atoms, 108 k-points): 15 s on 16 vCPUs (AMD EPYC)."]}}